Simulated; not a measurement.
{"formula": "MgIr6Ga5", "space_group": "Cmmm", "property": "optical response and colour of a metal", "method": {"name": "r²SCAN", "program": "dft", "known_error": "In our tests on 21 metals, its reflectance near 633 nm missed the measured one by 4 percentage points in the median, but by 19 to 28 in copper, TiN and AuAl₂, and in an earlier test by 38 in VN."}, "notes": ["The spectrum is that of independent particles, without local fields or spin–orbit coupling. The free electrons' damping isn't calculated, but taken as 0.1 eV. The transitions between bands are smeared by 0.1 eV, and their lifetimes, which would smooth peaks and dips, are left out.", "A reflectance is a flat surface's at normal incidence, and the colour is that of its mirror reflection in daylight. They and ε are means over polarisations. The film is free-standing and has that mean ε, and the sunlight is AM1.5G. The sphere is far smaller than the wavelength, and a value for a range is a mean over photon energy.", "The lowest plasmon is taken as the first energy at which ε₁ rises through zero with an ε₂ under 2, or under 5 if that zero is sharp. The strongest peak of energy loss can lie far higher. Over 8 eV ε₁ often grazes zero, so the plasmon can be many eV wide, and another zero could have counted. Its energy hasn't been tested against measurement."], "structure": {"cell": {"a": 4.281, "b": 12.844, "c": 6.055}, "sites": [["Mg", "2a", 0, 0, 0], ["Ir", "4l", 0, 0.5, 0.259], ["Ir", "8n", 0, 0.1702, 0.2518], ["Ga", "2d", 0, 0, 0.5], ["Ga", "4i", 0, 0.3382, 0], ["Ga", "4j", 0, 0.3337, 0.5]], "relaxed_in": "r²SCAN", "starting_structure": "a calculated one from the Alexandria database"}, "values": {"unscreened_plasma_energy_of_free_electrons_eV": 4.8, "least_unscreened_plasma_energy_over_polarisations_eV": 4.68, "polarisation_of_plasmon_and_onset": "none, as they are those of the mean ε", "lowest_plasmon_eV": 19.85, "interband_onset_eV": null, "reflectance_percent": {"450 nm": 45, "550 nm": 46, "633 nm": 48, "650 nm": 49}, "permittivity_at_633_nm": {"ε1": 3.4, "ε2": 17}, "interband_ε2": {"0.5 eV": 18, "0.75 eV": 18, "1 eV": 24, "1.25 eV": 24, "1.5 eV": 20, "2 eV": 17, "3 eV": 14, "5 eV": 7.0}, "colour_CIELAB": {"L*": 74, "a*": 2, "b*": 2, "C*": 3}, "sunlight_absorbed_by_an_opaque_piece_percent": 48, "daylight_through_a_10_nm_film_percent": 28, "width_of_hyperbolic_range_eV": 0.0, "absorption_of_a_small_sphere_in_water_um2_per_um3": {"400 to 700 nm": 14, "700 to 1350 nm": 6.0}, "mean_interband_ε2_from_800_to_2500_nm": 21}, "ground_state": {"method": "r²SCAN", "program": "dft", "energy_above_hull_meV_per_atom": 0, "magnetic_order": "none"}, "notes_on_the_results": {"notes": ["The free electrons' plasma energy is 4.80 eV (4.9 along a, 4.8 along b and 4.7 along c). The mean ε₁ first rises through zero at 0.90 eV, but with an ε₂ of 25 that is too damped to count as a plasmon. The lowest zero that is sharp, or has little loss, is the plasmon at 19.85 eV.", "Up to 8 eV, the mean ε₂ of the transitions between bands has a local peak of 26 at 1.1 eV. It is already over 1 at 0.3 eV, the lowest energy that is looked at, so no onset is given. A clear window, in which it stays under 1 just above the plasmon, is looked for only where the plasmon lies under 5 eV.", "Between 0.5 and 5 eV, a small sphere of it in water absorbs with its most prominent peak at 4.96 eV, where its cross-section for each volume is 56 μm² per μm³ and ε is 0.58 + 7.0i. The sphere's plasmon needs ε₁ near −3.5 and a small ε₂.", "From 4.10 eV to 4.27 eV, ε₁ is negative for one polarisation and positive for another, and that is the widest of several such stretches. But to count as hyperbolic it has to be larger in size than ε₂ in both, and no such range is 0.05 eV wide. Within that stretch it comes nearest at 4.19 eV, where ε is −0.43 + 12i along a, 0.21 + 12i along b and 0.47 + 12i along c."]}, "run_times": {"this_property": ["r²SCAN single point with independent-particle optics (12 atoms, 360 k-points, 180-point k-mesh for the optics, 171 bands, k·p interpolation between the k-points): 3.3 min on 4 vCPUs (AMD EPYC)."]}}